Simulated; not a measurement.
{"formula": "SiI4", "space_group": "Pa-3", "property": "relaxed structure and ground state", "method": {"name": "PBEsol", "program": "VASP 6.6.1", "in_general": "The crystal is relaxed with density functional theory in VASP, a plane-wave PAW code, using PBEsol, a GGA functional, with spin. DFT starts from a learned potential's guess (PET-MAD or PET-OMat) where that lies near the starting structure, and from the starting structure too where the guess goes far. A few collinear magnetic orders are tried wherever a moment survives, and the relaxation keeps the starting symmetry unless such an order lowers it. All this is at 0 K, for perfectly ordered crystals, without zero-point energy, spin–orbit coupling, a Hubbard U or long-range dispersion forces. VASP gives the energies, forces and stresses, and our own optimiser moves the atoms and the cell, with the stress corrected for the finite cutoff.", "caveats": ["Spin–orbit coupling, which is left out, may narrow this gap. In our tests on 207 iodides, pooled over methods from PBE and r²SCAN to hybrids and G₀W₀, it took 0.2 eV off the gap in the median, and up to 0.5."]}, "values": {"volume_Å3_per_atom": 42.42, "density_g_per_cm3": 4.19, "formation_energy_eV_per_atom": -0.328, "band_gap_eV": 2.72, "least_direct_gap_eV": 2.72, "magnetic_order": "none"}, "structure": {"cell": {"a": 11.927}, "sites": [["Si", "8c", 0.1326, 0.1326, 0.1326], ["I", "8c", 0.2505, 0.2505, 0.2505], ["I", "24d", 0.0072, 0.2512, 0.0216]], "relaxed_in": "PBEsol", "starting_structure": "a measured one from the Crystallography Open Database", "before_relaxation": {"space_group": "Pa-3", "cell": {"a": 11.98}, "sites": [["Si", "8c", 0.1307, 0.1307, 0.1307], ["I", "8c", 0.2471, 0.2471, 0.2471], ["I", "24d", 0.0081, 0.248, 0.02]]}}, "measured": ["Measured at an unlisted temperature: a = 11.980 Å (Monatshefte für Chemie 131, 813, 2000; COD 1525681). The relaxed volume is 1.3% smaller. In the measured cell, the relaxed fractional coordinates put every atom within 0.08 Å of its measured place."], "notes_on_the_results": {"notes": ["Relaxed SiI₄: space group Pa-3, 40 atoms in the primitive cell, 42.42 Å³ per atom, 4.19 g/cm³", "Neighbours: Si has 4 I (1 at 2.44 and 3 at 2.45 Å) [SiI₄ tetrahedron]. I1 has 1 Si at 2.44 Å. I2 has 1 Si at 2.45 Å.", "The strongest bonds, judged by their lengths, form separate SiI₄ groups, and the shortest contact between those is I–I at 4.09 Å.", "Formation energy: −0.328 eV per atom, from Si (space group Fd-3m) and solid I₂ (space group Cmce).", "Magnetism: no moments survive from a start with parallel spins.", "Band gap (PBEsol): 2.72 eV, direct, at Γ. Spin–orbit coupling, which is left out, may narrow this gap. In our tests on 207 iodides, pooled over methods from PBE and r²SCAN to hybrids and G₀W₀, it took 0.2 eV off the gap in the median, and up to 0.5."]}, "run_times": {"this_calculation": ["VASP, PBEsol single point (40 atoms, 4 k-points, spin-polarised, light settings): 2.8 min on 32 vCPUs (Intel Xeon).", "The learned potential PET-OMat, finite-difference Hessian to precondition DFT's relaxation, 2 runs (40 atoms): 9 to 11 s each on 4 vCPUs.", "VASP, PBEsol relaxation, 2 runs (40 atoms): 5.0 min (3×3×3 k-mesh, 3 steps) and 9.0 min (4 k-points, 5 steps) on 32 vCPUs (Intel Xeon).", "VASP, PBEsol single point with band energies (40 atoms, 2×2×2 k-mesh, bands at 8 k-points): 3.2 min on 32 vCPUs (Intel Xeon).", "Together these used 11 vCPU-hours."]}}